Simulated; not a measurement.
{"formula": "AlNS2Cl6", "space_group": "P2_1/m", "property": "relaxed structure and formation energy", "method": {"name": "r²SCAN+rVV10", "program": "dft", "known_error": "On crystals of molecules or chains in our tests, it missed measured formation enthalpies by 0.07 eV per atom and volumes by 3% on average. Its competing phases and elements may have used any of our builds. Put on one zero, their energies agreed within 0.13 meV per atom in nine of ten, but about one magnetic run in fifty ended in another state."}, "notes": ["The hull is built from a list of measured and predicted phases of these elements, in the same method. Most of those were relaxed by a learned potential and then loosely by DFT, which in a few left the potential's cell as it was.", "The cohesive energy is relative to free atoms, and not to free molecules.", "A label such as Al1 counts that element's sites, in the structure's order.", "The formation energy is relative to fcc Al, N₂ molecules, orthorhombic S₈ and Cl₂ molecules.", "Our list of phases has no other structure of this formula, so none was compared.", "In a crystal of molecules, the gap in r²SCAN+rVV10 was typically 35 to 45% narrower than by G₀W₀ in our tests."], "values": {"formation_energy_eV_per_atom": -0.846, "energy_above_hull_meV_per_atom": 58, "cohesive_energy_eV_per_atom": 3.1, "band_gap_eV": 2.05, "gap_is_direct": false, "least_direct_gap_eV": 2.08, "density_g_per_cm3": 2.12, "volume_Å3_per_atom": 24.94, "magnetic_order": "none", "dimensions_of_bonding": 0, "is_polar": false, "nearest_neighbours_Å": {"N–S": 1.53, "S–Cl": 2.02, "Al–Cl": 2.13}, "neighbours": {"Al1 and Al2": "4 Cl at 2.13 to 2.16 Å [AlCl₄ tetrahedron, angles 108 to 114°]", "N": "2 S at 1.53 and 1.54 Å (152° apart)", "S1 and S2": "1 N at 1.53 to 1.54 Å and 1 Cl at 2.02 Å (N–S–Cl 110°)", "Cl1, Cl2, Cl3, Cl4, Cl5 and Cl6": "1 Al at 2.13 to 2.16 Å", "Cl7 and Cl8": "1 S at 2.02 Å"}, "lowest_mixture_of_other_formulas": [{"formula": "S2Cl2", "space_group": "Fdd2", "share_of_atoms": 0.333, "formation_energy_eV_per_atom": -0.269, "structure_is_from": "the Materials Project"}, {"formula": "AlSCl7", "space_group": "Pc", "share_of_atoms": 0.3, "formation_energy_eV_per_atom": -1.05, "structure_is_from": "the Materials Project"}, {"formula": "AlCl3", "space_group": "C2/m", "share_of_atoms": 0.267, "formation_energy_eV_per_atom": -1.856, "structure_is_from": "the Materials Project"}, {"formula": "N2", "space_group": "P4_2/mnm", "share_of_atoms": 0.1, "formation_energy_eV_per_atom": -0.047, "structure_is_from": "the Materials Project"}], "energy_above_that_mixture_meV_per_atom": 58}, "structure": {"cell": {"a": 6.012, "b": 13.46, "c": 12.434, "beta": 97.53}, "sites": [["Al", "2e", 0.0121, 0.25, 0.0343], ["Al", "2e", 0.1691, 0.25, 0.518], ["N", "4f", 0.2568, 0.5564, 0.7572], ["S", "4f", 0.2451, 0.0206, 0.8472], ["S", "4f", 0.3638, 0.6002, 0.662], ["Cl", "2e", 0.047, 0.25, 0.3467], ["Cl", "2e", 0.5285, 0.25, 0.5361], ["Cl", "2e", 0.6901, 0.25, 0.0876], ["Cl", "2e", 0.9696, 0.25, 0.8592], ["Cl", "4f", 0.0543, 0.1177, 0.5886], ["Cl", "4f", 0.1849, 0.1154, 0.0902], ["Cl", "4f", 0.3684, 0.0179, 0.3659], ["Cl", "4f", 0.4974, 0.6172, 0.1487]], "relaxed_in": "r²SCAN+rVV10", "before_relaxation": {"source": "a measured one from the Crystallography Open Database", "space_group": "P2_1/m", "cell": {"a": 6.2, "b": 13.568, "c": 12.725, "beta": 97.33}, "sites": [["Al", "2e", 0.0136, 0.25, 0.035], ["Al", "2e", 0.1654, 0.25, 0.5187], ["N", "4f", 0.2681, 0.5549, 0.7561], ["S", "4f", 0.2562, 0.0205, 0.8441], ["S", "4f", 0.3754, 0.5957, 0.6633], ["Cl", "2e", 0.0427, 0.25, 0.3536], ["Cl", "2e", 0.5112, 0.25, 0.5329], ["Cl", "2e", 0.7002, 0.25, 0.0854], ["Cl", "2e", 0.977, 0.25, 0.8654], ["Cl", "4f", 0.0554, 0.1203, 0.5886], ["Cl", "4f", 0.1809, 0.1181, 0.09], ["Cl", "4f", 0.3695, 0.0133, 0.3622], ["Cl", "4f", 0.4985, 0.6153, 0.1508]]}}, "measured": ["Measured at an unlisted temperature: a = 6.200 Å, b = 13.568 Å, c = 12.725 Å and β = 97.33° (Glemser et al., Zeitschrift für Naturforschung B 35, 657, 1980; COD 7221347). The relaxed volume is 6.0% smaller. In the measured cell, the relaxed fractional coordinates put every atom within 0.11 Å of its measured place."], "notes_on_the_results": {"notes": ["DFT reaches this structure both by itself and after a learned potential has taken the relaxation's first steps. No distortion of lower symmetry was looked for, except any that an order of spins or orbitals brings, so the crystal may be unstable against one.", "Its volume ends 6% smaller than in the measured structure from which it began. The calculation leaves out thermal and zero-point expansion.", "The strongest bonds, judged by their lengths, form separate AlCl₄ and NS₂Cl₂ groups, and the shortest contact between those is S–Cl at 3.18 Å.", "No moments survive from a start with parallel spins.", "The band gap is indirect, from the zone-boundary point k = (0.5, 0, 0) to Γ. The least direct gap lies at the zone-boundary point k = (0.5, 0, 0). Here k is in the reciprocal axes of the conventional cell."]}, "run_times": {"relaxation_and_ground_state": ["The learned potential PET-MAD, first guess at the structure, which DFT may not use (40 atoms): 19 s on 4 vCPUs (AMD EPYC).", "r²SCAN+rVV10 single point, 2 runs (40 atoms, 12 k-points, spin-polarised): 13 to 14 s each on 16 vCPUs (AMD EPYC).", "r²SCAN+rVV10 relaxation, 3 runs (40 atoms): from 22 s (40 k-points, 2 steps) to 59 s (12 k-points, 9 steps) on 16 vCPUs, summing to 2.1 min.", "r²SCAN+rVV10 single point with band energies, 3 runs (40 atoms, 12 k-points): from 17 s (bands at 28 k-points) to 42 s (bands at 79 k-points) on 16 vCPUs, summing to 84 s.", "Together these used 64 vCPU-minutes."]}}